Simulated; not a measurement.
{"formula": "Ti2Ni2Ag", "space_group": "P4/mbm", "property": "plasma frequency and Fermi velocity", "method": {"name": "r²SCAN", "program": "The DFT code and BoltzTraP2 26.3.1", "known_error": "In our tests on 28 metals, its plasma frequencies missed the measured ones by 13% in the median and were mostly too high, most of all in the magnets Fe and FeSn, at 1.7 and 2.6 times the measured."}, "notes": ["BoltzTraP2 interpolated the bands from 150 irreducible k-points. The sums over the Fermi surface are at 300 K, without spin–orbit coupling. The plasma frequency is Drude's, unscreened. All electrons are taken to have one mean free path λ, which isn't calculated. Correlations that make electrons heavier are left out."], "structure": {"cell": {"a": 6.94, "c": 2.928}, "sites": [["Ti", "4g", 0.1645, 0.6645, 0], ["Ni", "4h", 0.3716, 0.8716, 0.5], ["Ag", "2b", 0, 0, 0.5]], "relaxed_in": "r²SCAN", "starting_structure": "a calculated one from the Alexandria database"}, "values": {"plasma_frequency_eV": 3.24, "rms_fermi_velocity_1e5_m_per_s": 2.55, "resistivity_times_mean_free_path_1e-16_ohm_m2": 13.9, "lowest_plasma_frequency_eV": 2.92, "highest_plasma_frequency_eV": 3.8, "resistivity_times_mean_free_path_along_best_axis_1e-16_ohm_m2": 12.1, "resistivity_times_mean_free_path_along_worst_axis_1e-16_ohm_m2": 14.9}, "ground_state": {"method": "r²SCAN", "program": "dft", "energy_above_hull_meV_per_atom": 40, "magnetic_order": "none"}, "notes_on_the_results": {"notes": ["The plasma frequency is 2.92 eV in the ab plane and 3.80 along c, with a root mean square of 3.24. On their own k-mesh, these sums have 0.87 states per eV and atom at the Fermi level.", "The resistivity times λ is 14.9 × 10⁻¹⁶ Ω m² in the ab plane and 12.1 along c, with a harmonic mean of 13.9."]}, "run_times": {"this_property": ["r²SCAN single point with band energies (10 atoms, 288 k-points, bands at 66 k-points): 20 s on 4 vCPUs (AMD EPYC).", "r²SCAN single point with band energies, 2 runs (10 atoms, 288 k-points): 10 s (bands at 150 k-points) and 15 s (bands at 320 k-points) on 16 vCPUs (AMD EPYC).", "BoltzTraP2, band interpolation and Boltzmann transport, 2 runs (10 atoms, 8 bands): 5 s (66 irreducible k-points) and 5 s (150 irreducible k-points) on 4 vCPUs (AMD EPYC).", "Together these used 8.7 vCPU-minutes."]}}